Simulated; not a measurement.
{"title": "On α-AlF₃(01-12) at its fivefold site, one Al atom takes 2 HCOO in exchange for the surface's halide", "sort": "ligand exchange", "process": "A model of a step in thermal atomic layer etching. Materials and reagents are varied systematically, so this pair needn't be a known or workable etch.", "surface": "α-AlF₃(01-12) at its fivefold site. The reacting atom is one of the top Al atoms, chosen for its low coordination. It starts with 5 F as neighbours, of which no F is terminal.", "notation": "Each energy is that of its equation's right side less the left, so it's negative where energy is released. What isn't in square brackets is a gas.", "series": [{"series": "On fluorides and fluorinated surfaces, a metal atom takes 2 HCOO in exchange for the surface's halide", "what_changes": "the surface", "here": "α-AlF₃(01-12) at its fivefold site"}, {"series": "On surfaces of AlF₃, a metal atom takes 2 HCOO in exchange for the surface's halide", "what_changes": "the face or the site", "here": "α-AlF₃(01-12) at its fivefold site"}, {"series": "On the fivefold site of the (01-12) face of a trifluoride of corner-sharing octahedra, a metal atom takes 2 HCOO in exchange for the surface's halide", "what_changes": "the compound", "here": "AlF₃"}, {"series": "On α-AlF₃(01-12) at its fivefold site, one Al atom takes 2 of an anionic ligand in exchange for the surface's halide", "what_changes": "the ligand", "here": "HCOO"}, {"series": "On α-AlF₃(01-12) at its fivefold site, one Al atom takes one HCOO after another", "what_changes": "their number", "here": 2}], "method": {"slab": "The slab was cut from the crystal, at r²SCAN+rVV10's lattice, as a stoichiometric and nonpolar one whose ending the learned potential PET-MAD chose. Both its sides were relaxed in r²SCAN+rVV10 before its lowest atoms were held. For this record DFT relaxed all but the 56 held atoms of the slab's 192 (Al₄₈F₁₄₄), in a periodic cell of 13.87 by 13.87 Å at 88° (1.92 nm²) that is 30 Å high.", "dft": "Plane-wave PAW DFT in our DFT code, with a cutoff of 570 eV (around which the plane waves fade out), the Γ point alone, Gaussian smearing of 0.02 eV and a dipole correction. Each gas is one molecule in a box, at the same cutoff. Structures were converged on r²SCAN+rVV10's own forces, to 0.03 eV/Å unless a doubt says otherwise, by our optimiser, in which a learned potential only chooses the next point. Each energy is then a single point with a search for lower electronic states, magnetic ones included. The values in HSE06-D3(BJ), rev-vdW-DF2, RPBE and ωB97M-V are such single points on r²SCAN+rVV10's structures, and not those methods' own minima or saddles. RPBE has no dispersion term, so can put a state that dispersion binds, as it does a large adsorbed molecule, far too high.", "search": "Each changed surface was searched with the potential PET-MAD-S 1.6, learned from r²SCAN without spin, with D3(BJ) added, in 144 to 576 relaxations from random starts, short hot dynamics, ligands placed anew and hops of anions. Only forms in which every ligand is whole and bonded to the reacting atom, and no other metal atom has moved by over 1.6 Å, were counted. Those counts include a deeper search, from new starts and with more moves of anions, for the surface with 2 HCOO on its Al atom and 2 F fewer and the surface without its Al atom and 3 F. The vacancy was also searched without the limit on moves. More starts were then made from these states' forms and their relatives' (with other ligands, or more or fewer, on this slab or a like one), and most were first relaxed and ranked with a second learned potential. Such a start led DFT to the given form of [the surface without its Al atom and 3 F, with its other metal atoms free to change sites]. This record's counts and times leave out that ranking, and the starts that weren't kept. Molecules' shapes and spins were searched with the learned potential OrbMol-v2. DFT relaxed the lowest one or few of each, and its own lowest is given. A lower form may exist.", "crystal": "The bulk crystal is AlF₃ in the space group R-3c, relaxed in r²SCAN+rVV10, with a 5×5×5 mesh of k-points."}, "known_errors": ["This sort missed our check against the temperatures at which chlorosilanes and TiCl₄ begin to etch fluoride powders, which tests only an order. Over 17 cases, the energy of an atom's whole removal from one flat face in r²SCAN+rVV10 put 28 of 38 like pairs (74%) in the measured order, where the mark was 75% and chance gives 50%. Those cases rest on seven slabs, and no other ligand or sort of surface was tested.", "A search with twice the effort and another seed led DFT to a form of one of the changed surfaces over 0.1 eV lower in 11 of 46 repeated cases (by up to 1.33 eV). Those repeats were made without any deeper search. On halides, slabs with 1.5 to 2.1 times the atoms changed 12 cases' energies by 0.076 eV on average (2.1% of their mean size), and by at most 0.22. VASP, on the same structures and where it found the same total moments, changed 26 cases' energies by 0.035 eV on average (1.3% of their mean size), and by at most 0.18. A finer k-mesh changed 24 cases' energies by 0.007 eV on average (0.2% of their mean size), and by at most 0.08.", "With two or more ligands on the atom, one search alone can miss a far lower form. ", "Molecules and crystals passed our check of the changes between like cases, against measured or tabulated enthalpies, which include the vibrations that these energies lack. r²SCAN+rVV10's mean errors, with their shares of the enthalpies' mean size, were 0.17 eV (5%) for 19 sublimations of halides, 0.10 eV (9%) for 13 gaseous dimers and adducts, 0.31 eV (33%) for 9 gas reactions that each exchange two to four F for Cl (half of it from InF₃ alone) and 0.33 eV (35%) for 4 reactions that form gaseous acetylacetonates. In the first two groups its values mostly lie above the enthalpies. On r²SCAN+rVV10's structures the four shares were 4, 8, 50 and 52% in HSE06-D3(BJ); 11, 10, 39 and 46% in rev-vdW-DF2; 43, 42, 41 and 53% in RPBE; 4, 5, 35 and 24% in ωB97M-V.", "Energies are electronic ones, extrapolated to no smearing, with no zero-point, thermal or entropy terms and no spin–orbit coupling. They hold for this slab and coverage, and the slab's size wasn't varied for this case.", "These are differences between minima. No barrier was calculated, nor any decomposition of the ligands, and each gas is the one written molecule, though some would condense or form larger ones."], "values": [{"quantity": "energy to take up the last ligand from its acid", "definition": "[the surface with 1 HCOO on its Al atom and 1 F fewer] + HCOOH → [the surface with 2 HCOO on its Al atom and 2 F fewer] + HF", "eV": {"r²SCAN+rVV10": 0.1, "HSE06-D3(BJ)": 0.26, "rev-vdW-DF2": 0.2, "RPBE": 0.88, "ωB97M-V": 0.04}, "agreement": "The 4 methods with dispersion agree on the sign, and span 0.22 eV. RPBE, without dispersion, has the same sign as r²SCAN+rVV10."}, {"quantity": "energy for the atom to leave with its ligands", "definition": "[the surface with 2 HCOO on its Al atom and 2 F fewer] → [the surface without its Al atom and 3 F] + AlF(HCOO)₂", "eV": {"r²SCAN+rVV10": 6.48, "HSE06-D3(BJ)": 5.81, "rev-vdW-DF2": 5.45, "RPBE": 2.94, "ωB97M-V": 6.34}, "agreement": "The 4 methods with dispersion agree on the sign, and span 1.03 eV, or 16% of r²SCAN+rVV10's value. RPBE, without dispersion, has the same sign as r²SCAN+rVV10."}, {"quantity": "energy for the atom to leave as its plain halide", "definition": "[the starting surface] → [the surface without its Al atom and 3 F] + AlF₃", "eV": {"r²SCAN+rVV10": 5.7, "HSE06-D3(BJ)": 5.23, "rev-vdW-DF2": 4.76, "RPBE": 3.24, "ωB97M-V": 5.46}, "agreement": "The 4 methods with dispersion agree on the sign, and span 0.94 eV, or 16% of r²SCAN+rVV10's value. RPBE, without dispersion, has the same sign as r²SCAN+rVV10."}, {"quantity": "energy of the whole removal from this site", "definition": "[the starting surface] + 2 HCOOH → [the surface without its Al atom and 3 F] + AlF(HCOO)₂ + 2 HF", "eV": {"r²SCAN+rVV10": 5.46, "HSE06-D3(BJ)": 5.01, "rev-vdW-DF2": 4.68, "RPBE": 3.35, "ωB97M-V": 5.25}, "agreement": "The 4 methods with dispersion agree on the sign, and span 0.78 eV, or 14% of r²SCAN+rVV10's value. RPBE, without dispersion, has the same sign as r²SCAN+rVV10."}, {"quantity": "energy of the vacancy's healing", "definition": "[the surface without its Al atom and 3 F] → [the surface without its Al atom and 3 F, with its other metal atoms free to change sites]", "eV": {"r²SCAN+rVV10": -0.71, "HSE06-D3(BJ)": -0.54, "rev-vdW-DF2": -0.72, "RPBE": -0.78, "ωB97M-V": -0.74}, "agreement": "The 4 methods with dispersion agree on the sign, and span 0.20 eV, or 28% of r²SCAN+rVV10's value. RPBE, without dispersion, has the same sign as r²SCAN+rVV10."}, {"quantity": "energy of the whole removal from the bulk crystal", "definition": "[one Al atom's share of the bulk crystal] + 2 HCOOH → AlF(HCOO)₂ + 2 HF", "eV": {"r²SCAN+rVV10": 3.2, "HSE06-D3(BJ)": 2.92, "rev-vdW-DF2": 2.75, "RPBE": 1.92, "ωB97M-V": 3.04}, "agreement": "The 4 methods with dispersion agree on the sign, and span 0.45 eV, or 14% of r²SCAN+rVV10's value. RPBE, without dispersion, has the same sign as r²SCAN+rVV10."}], "notes": ["In the search for the surface with 2 HCOO on its Al atom and 2 F fewer, the learned potential met a form 1.17 eV below its own lowest, in which a ligand was no longer bonded to the reacting atom, and which DFT didn't calculate. That form was passed over, so the state may be metastable.", "The energies of leaving and removal are to the vacancy at the atom's own site. Adding the energy of healing gives them once its neighbours have moved."], "states": {"about": "All of these are r²SCAN+rVV10's, unless a key names another method. An atom's number is its place in the cell, and a bonded neighbour is any atom within about 1.3 times the sum of the covalent radii. A slab's gap and edges are those of the whole thin slab at its k-points, surface states and underside included, so they aren't the material's own. Where a molecule has no bound empty level, its LUMO is a state of its box. The dipole is the whole cell's, and is positive where its positive end is on top. Numbers differ from state to state. Positions are those of the reacting atom, its ligands and their bonded neighbours, or of the atoms around a vacancy, with the vacuum along +z.", "each": [{"state": "the starting surface", "formula": "Al₄₈F₁₄₄", "bonded_neighbours_Å": {"Al16": "F102 1.73, F103 1.75, F101 1.76, F100 1.76, F104 1.76"}, "bonds_that_tie_it_to_the_surface_Å": {"Al16": [1.73, 1.75, 1.76, 1.76, 1.76]}, "bader_charges_e": {"Al16": 2.66}, "gap_eV": {"r²SCAN+rVV10": 6.76, "HSE06-D3(BJ)": 8.2}, "band_edges_from_the_vacuum_eV": {"r²SCAN+rVV10": {"highest_filled": -10.18, "lowest_empty": -3.42}, "HSE06-D3(BJ)": {"highest_filled": -11.37, "lowest_empty": -3.17}}, "dipole_e_Å": 0.0, "positions_Å": "Al16 10.92 3.88 14.53; F100 12.66 4.09 14.42; F101 10.80 5.52 15.13; F102 10.51 4.20 12.88; F103 9.29 3.56 15.10; F104 11.20 2.14 14.41"}, {"state": "the surface with 1 HCOO on its Al atom and 1 F fewer", "formula": "Al₄₈CHO₂F₁₄₃", "bonded_neighbours_Å": {"Al16": "F101 1.79, F100 1.79, F103 1.79, F102 1.83, F104 1.84, O194 1.86"}, "bonds_that_tie_it_to_the_surface_Å": {"Al16": [1.79, 1.79, 1.79, 1.83, 1.84]}, "ligands'_bonds_to_metal_atoms_Å": ["HCOO: O192–Al18 1.83, O194–Al16 1.86"], "rise_from_its_starting_place_Å": 0.18, "bader_charges_e": {"Al16": 2.66, "O192": -1.36, "O194": -1.33, "sum over the ligands": -0.84}, "gap_eV": {"r²SCAN+rVV10": 6.54, "HSE06-D3(BJ)": 8.0}, "dipole_e_Å": 0.59}, {"state": "the surface with 2 HCOO on its Al atom and 2 F fewer", "formula": "Al₄₈C₂H₂O₄F₁₄₂", "bonded_neighbours_Å": {"Al16": "F100 1.78, F102 1.78, F101 1.82, F103 1.84, O193 1.87, O195 1.99"}, "bonds_that_tie_it_to_the_surface_Å": {"Al16": [1.78, 1.78, 1.82, 1.84]}, "ligands'_bonds_to_metal_atoms_Å": ["HCOO: O191–Al18 1.84, O193–Al16 1.87", "HCOO: O195–Al15 2.01, O195–Al16 1.99, O197–Al31 1.92"], "rise_from_its_starting_place_Å": 0.21, "bader_charges_e": {"Al16": 2.65, "O191": -1.35, "O193": -1.34, "O195": -1.4, "O197": -1.29, "sum over the ligands": -1.69}, "gap_eV": {"r²SCAN+rVV10": 5.73, "HSE06-D3(BJ)": 7.45}, "band_edges_from_the_vacuum_eV": {"r²SCAN+rVV10": {"highest_filled": -9.3, "lowest_empty": -3.57}, "HSE06-D3(BJ)": {"highest_filled": -10.47, "lowest_empty": -3.02}}, "dipole_e_Å": 0.91, "positions_Å": "Al15 11.13 7.48 14.76; Al16 10.93 3.83 14.74; Al18 10.86 0.44 14.79; Al31 7.76 7.26 14.64; F100 12.64 4.22 14.47; F101 10.59 4.22 12.99; F102 9.21 3.43 14.93; F103 11.25 2.10 14.20; O191 10.73 1.06 16.52; C192 10.98 2.16 17.07; O193 11.18 3.27 16.50; H194 11.03 2.16 18.16; O195 10.47 5.67 15.34; C196 9.59 5.87 16.32; O197 8.62 6.62 16.24; H198 9.76 5.31 17.24"}, {"state": "HCOOH", "formula": "CH₂O₂", "bonded_neighbours_Å": {"H1": "O2 0.97"}, "bader_charges_e": {"H1": 0.59, "O4": -1.21}}, {"state": "HF", "formula": "HF", "bonded_neighbours_Å": {"H1": "F2 0.92"}, "bader_charges_e": {"H1": 0.72, "F2": -0.72}}, {"state": "the surface without its Al atom and 3 F", "formula": "Al₄₇F₁₄₁", "other_starts_relaxed_by_dft_lie_higher_by_eV": [0.11, 0.18, 0.31], "bonded_neighbours_Å": {"F100": "Al14 1.70", "F101": "Al17 1.64", "Al35": "F176 1.64, F146 1.74, F91 1.78, F103 1.85, F141 1.87", "Al15": "F174 1.64, F98 1.77, F97 1.80, F99 1.82, F137 1.84", "Al17": "F101 1.64, F60 1.76, F114 1.81, F64 1.83, F102 1.83", "Al44": "F179 1.64, F171 1.72, F166 1.77, F167 1.85, F172 1.88", "F99": "Al43 1.78, Al15 1.82", "Al43": "F170 1.73, F168 1.75, F172 1.76, F169 1.77, F99 1.78"}, "gap_eV": {"r²SCAN+rVV10": 6.02, "HSE06-D3(BJ)": 7.42}, "dipole_e_Å": 0.46, "positions_Å": "Al15 11.12 7.30 14.75; Al17 10.87 0.34 14.80; Al35 7.53 3.87 14.70; Al43 14.56 7.33 14.50; Al44 14.53 3.80 14.86; F99 12.89 7.02 15.03; F100 10.51 4.28 12.85; F101 11.01 1.89 15.33"}, {"state": "AlF(HCOO)₂", "formula": "AlC₂H₂O₄F", "bonded_neighbours_Å": {"Al1": "F2 1.64, O9 1.88, O3 1.88, O5 1.95, O7 1.95, C8 2.23, C4 2.23"}, "bader_charges_e": {"Al1": 2.58, "F2": -0.88, "O3": -1.33, "O5": -1.31, "O7": -1.31, "O9": -1.33}, "homo_lumo_gap_eV": {"r²SCAN+rVV10": 6.32, "HSE06-D3(BJ)": 7.7}, "positions_Å": "Al1 8.32 9.30 9.37; F2 8.91 10.21 10.60; O3 9.09 9.45 7.66; C4 8.19 10.31 7.38; O5 7.34 10.56 8.27; H6 8.17 10.79 6.40; O7 8.97 7.50 9.76; C8 7.76 7.19 9.88; O9 6.90 8.11 9.69; H10 7.44 6.18 10.14"}, {"state": "AlF₃", "formula": "AlF₃", "bonded_neighbours_Å": {"Al1": "F4 1.63, F3 1.63, F2 1.63"}, "bader_charges_e": {"Al1": 2.6, "F4": -0.87}}, {"state": "the surface without its Al atom and 3 F, with its other metal atoms free to change sites", "formula": "Al₄₇F₁₄₁", "other_starts_relaxed_by_dft_lie_higher_by_eV": [0.34, 0.46, 0.76, 0.89], "bonded_neighbours_Å": {"Al44": "F101 1.77, F100 1.78, F99 1.81, F91 1.90, F102 1.93, F142 1.97", "F102": "Al17 1.89, Al44 1.93", "F99": "Al44 1.81, Al15 1.90", "F100": "Al44 1.78, Al14 1.80", "F101": "Al44 1.77, Al35 1.84", "Al35": "F177 1.63, F175 1.81, F104 1.82, F178 1.83, F101 1.84", "Al16": "F136 1.76, F149 1.78, F105 1.80, F178 1.82, F104 1.82, F103 1.83", "Al33": "F171 1.63, F148 1.77, F147 1.80, F172 1.81, F166 1.89"}, "gap_eV": {"r²SCAN+rVV10": 6.68, "HSE06-D3(BJ)": 8.1}, "dipole_e_Å": 0.27}]}, "run_times": ["r²SCAN+rVV10 relaxation in our DFT code, with the learned potential PET-MAD choosing the steps, 12 runs (188 to 198 atoms): 57 to 247 s each on 16 vCPUs (AMD EPYC, AMD EPYC 9755, Intel Xeon, Intel Xeon 6975P-C).", "r²SCAN+rVV10 single point in our DFT code, with a search for lower electronic states, 12 runs (188 to 198 atoms): 75 to 232 s each on 16 vCPUs (AMD EPYC, AMD EPYC 9755, Intel Xeon, Intel Xeon 6975P-C).", "search for low forms with the learned potential PET-MAD and D3(BJ), 5 runs (188 to 198 atoms): 2,380 to 7,490 s each on 16 vCPUs (AMD EPYC, Intel Xeon).", "search for low forms with the learned potential PET-MAD and D3(BJ), 3 runs (188 to 192 atoms): 2,976 to 3,801 s each on 32 vCPUs (AMD EPYC).", "rev-vdW-DF2 single point in our DFT code, with a search for lower electronic states, 5 runs (188 to 198 atoms): 57 to 277 s each on 16 vCPUs (AMD EPYC, AMD EPYC 9755, Intel Xeon).", "RPBE single point in our DFT code, with a search for lower electronic states, 5 runs (188 to 198 atoms): 40 to 155 s each on 16 vCPUs (AMD EPYC, AMD EPYC 9755, Intel Xeon).", "HSE06-D3(BJ) single point in our DFT code, with a search for lower electronic states, 2 runs (188 to 192 atoms): 16 to 24 s each on one H200.", "ωB97M-V single point in our DFT code, with a search for lower electronic states, 2 runs (188 to 192 atoms): 45 to 52 s each on one H200.", "HSE06-D3(BJ) single point in our DFT code, with a search for lower electronic states, 2 runs (195 to 198 atoms): 512 to 616 s each on 16 vCPUs (AMD EPYC).", "a run of our DFT code that needed more memory, 2 runs (195 to 198 atoms): 1,012 to 3,351 s each on 16 vCPUs (Intel Xeon).", "ωB97M-V single point in our DFT code, with a search for lower electronic states, 2 runs (188 to 195 atoms): 46 to 64 s each on one H100.", "ωB97M-V single point in our DFT code, with a search for lower electronic states (198 atoms): 1,504 s on 32 vCPUs (Intel Xeon).", "search for a molecule's low forms with the learned potential OrbMol-v2, 4 runs (2 to 10 atoms): 11 to 23 s each on 8 vCPUs (AMD EPYC, Intel Xeon).", "r²SCAN+rVV10 relaxation of a molecule in our DFT code, with the learned potential OrbMol-v2 choosing the steps, 4 runs (2 to 10 atoms): 12 to 24 s each on 16 vCPUs (AMD EPYC).", "r²SCAN+rVV10 single point of a molecule in our DFT code, with a search for lower electronic states, 4 runs (2 to 10 atoms): 29 to 54 s each on 8 vCPUs (AMD EPYC, Intel Xeon).", "rev-vdW-DF2 single point of a molecule in our DFT code, with a search for lower electronic states, 4 runs (2 to 10 atoms): 18 to 31 s each on 8 vCPUs (AMD EPYC).", "RPBE single point of a molecule in our DFT code, with a search for lower electronic states, 4 runs (2 to 10 atoms): 9 to 16 s each on 8 vCPUs (AMD EPYC).", "HSE06-D3(BJ) single point of a molecule in our DFT code, with a search for lower electronic states, 3 runs (2 to 5 atoms): 19 to 28 s each on 8 vCPUs (AMD EPYC).", "ωB97M-V single point of a molecule in our DFT code, with a search for lower electronic states, 3 runs (2 to 5 atoms): 63 to 72 s each on 8 vCPUs (AMD EPYC).", "HSE06-D3(BJ) single point of a molecule in our DFT code, with a search for lower electronic states (10 atoms): 9 s on one H200.", "ωB97M-V single point of a molecule in our DFT code, with a search for lower electronic states (10 atoms): 16 s on one H200.", "HSE06-D3(BJ) single point in our DFT code, with a search for lower electronic states (188 atoms): 29 s on one H100.", "r²SCAN+rVV10 single point of the bulk crystal in our DFT code, with a search for lower electronic states (8 atoms): 4 s on 16 vCPUs (AMD EPYC).", "rev-vdW-DF2 single point of the bulk crystal in our DFT code, with a search for lower electronic states (8 atoms): 4 s on 16 vCPUs (AMD EPYC).", "RPBE single point of the bulk crystal in our DFT code, with a search for lower electronic states (8 atoms): 3 s on 16 vCPUs (AMD EPYC).", "HSE06-D3(BJ) single point of the bulk crystal in our DFT code, with a search for lower electronic states (8 atoms): 42 s on 16 vCPUs (AMD EPYC).", "ωB97M-V single point of the bulk crystal in our DFT code, with a search for lower electronic states (8 atoms): 23 s on one H200."]}